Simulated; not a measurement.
{"title": "HBr breaking its H–Br bond, on bare Re(0001)", "sort": "an etchant's dissociation", "process": "chemical etching, by neutral molecules or atoms in a vacuum, with no ions, light or solvent", "equation": "the surface + HBr(g) → Br (on 3 Re) + H (on 3 Re)", "notation": "A star marks an atom that is bound to the rest of the solid, a dot a dangling bond, and (g) one molecule or atom in the gas.", "surface": "bare Re(0001).", "molecules": ["HBr, hydrogen bromide"], "series": [{"series": "A molecule breaks one of its bonds on a bare surface (the surface: bare Re(0001))", "what_changes": "the etchant", "here": "HBr"}, {"series": "A molecule breaks one of its bonds on a bare surface (the etchant: HBr)", "what_changes": "the surface and its site", "here": "bare Re(0001)"}], "method": {"slab": "The slab was cut from the bulk crystal, with 4 atomic layers. The lowest 2 are held at the bulk's places. For this record DFT relaxed all but the 32 held atoms of the slab's 64 (Re₆₄), in a periodic cell of 11.01 by 11.01 Å at 120° (1.05 nm²) that is 22.5 Å high.", "dft": "Plane-wave PAW DFT, with a cutoff of 510 eV (around which the plane waves fade out), a 3×3 mesh of k-points centred on Γ, Gaussian smearing of 0.2 eV and a dipole correction. Each gas is one molecule in a box, at the same cutoff. Structures were converged on r²SCAN+rVV10's own forces, to 0.03 eV/Å unless a doubt says otherwise, by our optimiser, in which a learned potential only chooses the next point. Each energy is then a single point with a search for lower electronic states, magnetic ones included. The values in rev-vdW-DF2 and RPBE are such single points on r²SCAN+rVV10's structures, and not those methods' own minima or saddles. RPBE has no dispersion term, so can put a state that dispersion binds, as it does a large adsorbed molecule, far too high.", "search": "Paths were searched with the potential PET-MAD (PET-MAD-S 1.6, learned from r²SCAN without spin), with D3(BJ) added. From 1 choice of reacting atoms it relaxed 80 poses with the bonds half made, tried to climb from 16 of them to saddles, and drove the bonds from 10 other starts, and found 10 paths, repeats included. One of the lowest paths was then tried in DFT. A lower path, or another reaction altogether, may exist. Any barrier between the gas and the path's start wasn't searched for in DFT. Beside those counts, a second search from 37 new starts, with another learned potential, offered DFT no further path. The lowest product was sought from poses of the whole gas, and then by 356 relaxations in another learned potential, with the fragments set down at random sites or as in like cases' products. DFT relaxed 3 of the forms that those searches gave. The times that are listed leave out those searches' runs on the potentials.", "zero_point_terms": "They are harmonic, from the vibrations of 4 atoms at and around the reacting bonds, with all the others held."}, "known_errors": ["This sort of step hasn't been checked against measurements. Where 17 saddles from the same search were set against experiments, mostly for small molecules on silicon and metals, r²SCAN+rVV10's energy from the gas was off by 0.38 eV on average (70% of their mean size), and too low in 16. In a related check of 14 measured bonds of H, O, Cl and I atoms to metals, r²SCAN+rVV10 overbound by a mean 12% (28% in the four with a halogen), where RPBE erred by 5%.", "In a random 44 steps with a whole barrier, a harder search from another seed moved that by a mean 0.04 eV (3%), and lowered no highest saddle by over 0.05 eV, but in two it found only a barrier 0.3 or 0.5 eV (5 or 48%) higher. Of eight with a partial or stray path, it lowered one by 1.05 eV (75% of those barriers' mean). Of 11 with no barrier, it gave a saddle in one. ", "Energies are electronic ones, extrapolated to no smearing, with no zero-point, thermal or entropy terms and no spin–orbit coupling. They hold for this slab and coverage, and the slab's size wasn't varied for this case."], "reacting_bonds": {"mechanism_searched": "One H–Br bond parts. The halves were drawn towards open atoms of the surface, but are free to end anywhere, or to part further.", "site_and_mechanism": "with Br drawn to Re and H to Re", "bonds_to_break": ["Br65–H66"], "pairs_that_the_search_drew_together": ["Re49–Br65", "Re50–H66"]}, "outcome": "No barrier was found along this path. DFT followed it downhill to the reacted state. It starts 0.23 eV below the reactants apart, with the gas's nearest atom 3.3 Å from one of the surface's. The lowest product found is another form of Br (on 3 Re) + H (on 3 Re).", "values": [{"quantity": "barrier from the path's start to its end", "definition": "No saddle was found, in r²SCAN+rVV10. The other methods didn't test that.", "eV": {"r²SCAN+rVV10": 0.0}}, {"quantity": "reaction energy", "definition": "The energy of the path's end less that of the reactants apart. It's negative where the step releases energy. The product is the minimum in which this path ends, and may not be the lowest.", "eV": {"r²SCAN+rVV10": -2.93, "rev-vdW-DF2": -2.58, "RPBE": -1.94}, "agreement": "The slab's 2 methods with dispersion agree on the sign, and span 0.35 eV, or 12% of r²SCAN+rVV10's value. RPBE, without dispersion, has the same sign as r²SCAN+rVV10.", "zero_point_term_to_add_eV": {"r²SCAN+rVV10": 0.05}}, {"quantity": "reaction energy to the lowest product found", "definition": "The energy of the same bond's splitting, to the lowest product of a separate search over sites and conformers, which a learned potential proposed and DFT relaxed. No path to that product was calculated. This case's series take this value. In it Br65 is bonded to Re53, Re54 and Re49; H66 is bonded to Re62, Re50 and Re61.", "eV": {"r²SCAN+rVV10": -2.99, "rev-vdW-DF2": -2.64, "RPBE": -1.98}, "agreement": "The slab's 2 methods with dispersion agree on the sign, and span 0.35 eV, or 12% of r²SCAN+rVV10's value. RPBE, without dispersion, has the same sign as r²SCAN+rVV10."}], "states": {"about": "All of these are r²SCAN+rVV10's, unless a key names another method. An atom's number is its place in the cell, and a bonded neighbour is any atom within about 1.3 times the sum of the covalent radii, which at a saddle can be a mere contact. Energies count from the surface before the step, with any arriving gas far away. Stiff vibrations are the harmonic ones above 1300 cm⁻¹, of the atoms around the reacting bonds alone. Where a molecule has no bound empty level, its LUMO is a state of its box. A d band's centre is taken from 10 eV below the Fermi level to 5 eV above. The dipole is the whole cell's, and is positive where its positive end is on top.", "in_order": [{"state": "the surface before the step", "is": "a minimum", "bonded_neighbours_Å": {"Re49": "9 Re at 2.62 to 2.75", "Re50": "9 Re at 2.63 to 2.75"}, "bader_charges_e": {"Re49": -0.08, "Re50": -0.08}, "work_function_eV": 5.12, "d_band_centres_from_the_fermi_level_eV": {"Re49": -0.62, "Re50": -0.62}, "dipole_e_Å": 0.11}, {"state": "the arriving gas", "is": "a molecule of HBr", "lengths_Å": {"Br65–H66": 1.42}, "stiff_vibrations_per_cm": [2637], "bonded_neighbours_Å": {"Br65": "H66 1.42", "H66": "Br65 1.42"}, "bader_charges_e": {"Br65": -0.13, "H66": 0.13}, "homo_lumo_gap_eV": {"r²SCAN+rVV10": 6.8}}, {"state": "the path's start", "is": "no minimum, but the point from which DFT's free relaxation began, as the potential's search placed it", "energy_eV": -0.23, "lengths_Å": {"Br65–H66": 1.43, "Re49–Br65": 4.4, "Re50–H66": 3.3}}, {"state": "the path's end", "is": "a minimum", "energy_eV": -2.93, "lengths_Å": {"Br65–H66": 3.44, "Re49–Br65": 2.68, "Re50–H66": 1.94}, "bonded_neighbours_Å": {"Re49": "H66 1.92, 9 Re at 2.64 to 2.81, Br65 2.68", "Re50": "H66 1.94, 9 Re at 2.63 to 2.82", "Br65": "Re53 2.66, Re52 2.66, Re49 2.68", "H66": "Re49 1.92, Re50 1.94, Re61 1.94"}, "bader_charges_e": {"Re49": 0.15, "Re50": 0.04, "Br65": -0.43, "H66": -0.38, "sum over the atoms from the gas": -0.81}, "work_function_eV": 4.91, "dipole_e_Å": 0.23, "other_bonds_since_the_reactants": "Re49–H66, Re52–Br65, Re53–Br65 and Re61–H66 formed"}]}, "structures": {"about": "Positions in Å of the reacting groups and the atoms that hold them, with the vacuum along +z. The minima and saddles are r²SCAN+rVV10's. The slab is periodic in its plane, so two bonded atoms may be printed a cell apart.", "the path's start": "Re49 1.38 0.80 12.62; Re50 0.00 3.18 12.61; Re52 2.75 -1.59 12.61; Re53 4.13 0.79 12.61; Re61 -1.38 0.80 12.61; Br65 0.86 1.78 16.87; H66 0.09 1.99 15.69", "the path's end": "Re49 1.40 0.78 12.67; Re50 0.00 3.21 12.62; Re52 2.75 -1.59 12.65; Re53 4.13 0.80 12.65; Re61 -1.41 0.77 12.62; Br65 2.81 -0.03 14.81; H66 -0.01 1.59 13.69"}, "run_times": ["search for the step's paths with the learned potential PET-MAD and D3(BJ) (66 atoms): 480 s on 16 vCPUs (AMD EPYC).", "starts for a second search with the learned potential PET-MAD and D3(BJ) (66 atoms): 161 s on 8 vCPUs (Intel Xeon).", "searches for saddles and their ends with a learned potential, and not DFT (66 atoms): 12 s on one shared H100.", "r²SCAN+rVV10 relaxation, with the learned potential PET-MAD choosing the steps, 4 runs (64 to 66 atoms): 150 to 262 s each on 16 vCPUs (AMD EPYC 9755, Intel Xeon, Intel Xeon Platinum 8488C).", "r²SCAN+rVV10 single point, with a search for lower electronic states, 6 runs (64 to 66 atoms): 650 to 1,464 s each on 16 vCPUs (AMD EPYC, AMD EPYC 9755, Intel Xeon, Intel Xeon Platinum 8488C).", "r²SCAN+rVV10 relaxation of a molecule in the DFT code, with the learned potential PET-MAD choosing the steps (2 atoms): 11 s on 8 vCPUs (AMD EPYC).", "r²SCAN+rVV10 single point of a molecule in the DFT code, with a search for lower electronic states (2 atoms): 13 s on 8 vCPUs (AMD EPYC).", "r²SCAN+rVV10 search for saddles and their ends in the DFT code, with the learned potential PET-MAD choosing the steps (66 atoms): 1,594 s on 16 vCPUs (Intel Xeon).", "rev-vdW-DF2 single point, with a search for lower electronic states, 3 runs (64 to 66 atoms): 274 to 419 s each on 16 vCPUs (AMD EPYC, AMD EPYC 9755).", "RPBE single point, with a search for lower electronic states, 3 runs (64 to 66 atoms): 195 to 372 s each on 16 vCPUs (AMD EPYC, AMD EPYC 9755, Intel Xeon).", "rev-vdW-DF2 single point of a molecule in the DFT code, with a search for lower electronic states (2 atoms): 11 s on 8 vCPUs (AMD EPYC).", "RPBE single point of a molecule in the DFT code, with a search for lower electronic states (2 atoms): 6 s on 8 vCPUs (AMD EPYC).", "r²SCAN+rVV10 force constants by finite differences in the DFT code, 2 runs (64 to 66 atoms): 311 to 389 s each on 16 vCPUs (AMD EPYC).", "r²SCAN+rVV10 force constants by finite differences in the DFT code (2 atoms): 19 s on 8 vCPUs (AMD EPYC)."]}